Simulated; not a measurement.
{"formula": "C9H19ClN2O2S2Si", "space_group": "Pc", "property": "effective masses", "method": {"name": "r²SCAN+rVV10 without spin–orbit coupling or phonons, as the bare bands' conductivity masses, averaged over each edge's carriers at 300 K", "program": "The DFT code and BoltzTraP2 26.3.1"}, "notes": ["A carrier's mass is the harmonic mean over directions.", "The distance to the next band is the least at one k-point, among the states within 0.1 eV of the edge.", "A density-of-states mass gives the effective density of states at 300 K, and can lie under the conductivity mass where a band isn't parabolic.", "Values are capped at 50 mₑ. A heavier mass is only rough, and the interpolation's noise can make it far too light.", "The remaining notes are on the crystal's structure and ground state.", "In a crystal of molecules, the gap in r²SCAN+rVV10 was typically 35 to 45% narrower than by G₀W₀ in our tests."], "values": {"electron_mass_mₑ": 22, "electron_masses_by_direction_mₑ": {"at 15° from a": 16, "along b": 18, "at 15° from the normal to the ab plane": "over 50"}, "electron_density_of_states_mass_mₑ": 15, "effective_density_of_conduction_states_at_300_K_per_cm3": 1.5e+21, "conduction_bottom_at": "Γ", "distance_to_the_next_conduction_band_eV": 0.0, "hole_mass_mₑ": 5.1, "hole_masses_by_direction_mₑ": {"along c": 2.0, "along b": 11, "normal to the bc plane": "over 50"}, "hole_density_of_states_mass_mₑ": 6.7, "effective_density_of_valence_states_at_300_K_per_cm3": 4.4e+20, "valence_top_at": "Γ", "distance_to_the_next_valence_band_eV": 0.04}, "structure": {"cell": {"a": 7.861, "b": 9.21, "c": 12.449, "beta": 127.83}, "sites": [["N", "2a", 0.0071, 0.1456, 0.0055], ["N", "2a", 0.1886, 0.2661, 0.3068], ["H", "2a", 0.0119, 0.4355, 0.3101], ["H", "2a", 0.049, 0.0861, 0.3253], ["H", "2a", 0.0991, 0.1853, 0.8823], ["H", "2a", 0.2036, 0.0241, 0.6318], ["H", "2a", 0.1984, 0.3123, 0.0151], ["H", "2a", 0.2876, 0.1506, 0.4831], ["H", "2a", 0.3131, 0.1348, 0.0538], ["H", "2a", 0.3067, 0.0526, 0.3691], ["H", "2a", 0.3042, 0.4211, 0.5564], ["H", "2a", 0.5215, 0.4675, 0.1002], ["H", "2a", 0.5577, 0.3416, 0.6227], ["H", "2a", 0.5571, 0.1657, 0.3219], ["H", "2a", 0.586, 0.0608, 0.8654], ["H", "2a", 0.6032, 0.1894, 0.4802], ["H", "2a", 0.6847, 0.1177, 0.0306], ["H", "2a", 0.8629, 0.2769, 0.2198], ["H", "2a", 0.9575, 0.0795, 0.4762], ["H", "2a", 0.9582, 0.0087, 0.6096], ["H", "2a", 0.9463, 0.4014, 0.1491], ["Si", "2a", 0.5578, 0.4477, 0.8035], ["C", "2a", 0.0322, 0.0004, 0.559], ["C", "2a", 0.1652, 0.1977, 0.9887], ["C", "2a", 0.2098, 0.1309, 0.3756], ["C", "2a", 0.3497, 0.3206, 0.3142], ["C", "2a", 0.4788, 0.435, 0.6291], ["C", "2a", 0.5631, 0.2456, 0.39], ["C", "2a", 0.6395, 0.155, 0.9325], ["C", "2a", 0.824, 0.2162, 0.9424], ["C", "2a", 0.9894, 0.35, 0.2415], ["O", "2a", 0.3238, 0.4399, 0.2533], ["O", "2a", 0.8038, 0.3381, 0.8864], ["S", "2a", 0.4252, 0.2866, 0.8594], ["S", "2a", 0.7689, 0.3792, 0.4392], ["Cl", "2a", 0.6688, 0.0057, 0.6946]], "relaxed_in": "r²SCAN+rVV10", "starting_structure": "a measured one from the Crystallography Open Database"}, "ground_state": {"method": "r²SCAN+rVV10", "program": "dft", "energy_above_hull_meV_per_atom": 190, "magnetic_order": "none"}, "notes_on_the_results": {"notes": ["Electrons, whose edge lies at Γ: 16.1 mₑ at 15° from a, 17.6 along b and 56 at 15° from the normal to the ab plane, with a harmonic mean of 21.9. Their density-of-states mass, with all bands and valleys, is 15.3 mₑ. At the edge's own wavevector, the next band lies 0.02 eV higher. Among the states within 0.1 eV of the edge, that vertical distance falls to zero.", "Holes, whose edge lies at Γ: 2.00 mₑ along c, 10.8 along b and 590 normal to the bc plane, with a harmonic mean of 5.05. Their density-of-states mass, with all bands and valleys, is 6.74 mₑ. At the edge's own wavevector, the next band lies 0.18 eV lower. Among the states within 0.1 eV of the edge, that vertical distance falls to about 0.04 eV."], "on_the_method": {"known_error": "We have no test on crystals of molecules or on bands as narrow as its electrons' and holes', whose masses depend strongly on the functional, and whose real carriers often hop as small polarons."}}, "run_times": {"this_property": ["r²SCAN+rVV10 single point with band energies, 5 runs (72 atoms, 16 k-points): from 44 s (bands at 26 k-points) to 3.0 min (bands at 320 k-points) on 16 vCPUs, summing to 8.7 min.", "BoltzTraP2, band interpolation and Boltzmann transport (72 atoms, 12 bands, 412 irreducible k-points): 4 s on 4 vCPUs (AMD EPYC).", "Together these used 2.3 vCPU-hours."]}}